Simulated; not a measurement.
{"formula": "CuAuF5", "space_group": "P-1", "property": "band gap and magnetic moments under pressure", "method": {"name": "r²SCAN, from cells of slightly less and more volume with the shape and atoms relaxed, at 0 K", "program": "dft", "known_error": "In our tests of r²SCAN on nine mostly stiff crystals without moments, the gap's dE/d ln V was on average 1.0 eV from the measured one and its dE/dP 7 meV per GPa, though a soft crystal's error per GPa can be many times that, and those tests say nothing of a magnet's slopes."}, "notes": ["The slopes leave out spin–orbit coupling, which can change them.", "The remaining notes are on the crystal's structure and ground state.", "r²SCAN can choose the wrong magnetic order, or give one to a crystal that really has none."], "caution": "Some of these results are doubtful; see the notes after them.", "values": {"gap_slope_with_pressure_meV_per_GPa": 14.7, "gap_slope_with_log_volume_eV": -0.46, "least_direct_gap_slope_with_log_volume_eV": 0.28, "log_moment_slope_with_log_volume": -0.06, "hydrostatic_bulk_modulus_GPa": 31.6}, "structure": {"cell": {"a": 3.718, "b": 4.991, "c": 5.494, "alpha": 89.95, "beta": 83.06, "gamma": 71.27}, "sites": [["Cu", "1a", 0, 0, 0], ["Au", "1g", 0, 0.5, 0.5], ["F", "1d", 0.5, 0, 0], ["F", "2i", 0.1414, 0.6356, 0.1831], ["F", "2i", 0.1768, 0.7737, 0.6598]], "relaxed_in": "r²SCAN", "starting_structure": "a measured one from the Crystallography Open Database"}, "ground_state": {"method": "r²SCAN", "program": "dft", "energy_above_hull_meV_per_atom": 0, "band_gap_eV": 0.79, "band_gap_with_spin_orbit_eV": 0.82, "magnetic_order": "antiferromagnetic"}, "notes_on_the_results": {"notes": ["With 2% less and more volume (steps of 0.02 in ln V), and the shape and atoms relaxed, in the same magnetic order, the pressure changes by +0.67 and −0.59 GPa, which is a bulk modulus of 31.6 GPa. Each 1% of volume changes a by 0.04%, b by 0.65% and c by 0.08%, and the angles too.", "The r²SCAN gap changes by +8 meV when squeezed and by −10 meV when stretched, so dE/d ln V is −0.46 eV and dE/dP is 14.7 meV per GPa.", "The least direct gap changes by −7 meV when squeezed and by +5 meV when stretched, so its dE/d ln V is 0.28 eV and its dE/dP is −9.0 meV per GPa.", "The integral of the spin density's size, which is 0.13 μB per atom, changes by +0.14% when squeezed and by −0.11% when stretched, so d ln m/d ln V is −0.06.", "A slope of under 1 eV in the volume is within the method's error, so even its sign is unsure.", "The remaining notes are on the crystal's structure and ground state.", "Without a U, the gap in r²SCAN of a compound with moments on an open d shell can be several times too narrow."]}, "run_times": {"this_property": ["r²SCAN relaxation in a fixed cell, 11 runs (14 atoms, 210 k-points, spin-polarised): from 20 s (2 steps) to 33 s (4 steps) on 16 vCPUs (AMD EPYC), summing to 4.8 min.", "r²SCAN single point with band energies, 3 runs (14 atoms, 210 k-points, bands at 78 k-points, spin-polarised): 17 to 20 s each on 16 vCPUs (AMD EPYC), summing to 56 s.", "Together these used 93 vCPU-minutes."]}}